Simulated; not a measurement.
{"formula": "ZrNbC2", "space_group": "P4/mmm", "property": "Bader charges", "method": {"name": "r²SCAN, with Bader's analysis of the density", "program": "our DFT code", "known_error": "In our tests on over 100 crystals, our DFT code's and VASP's mean charges of an element differed by 0.01 e in the median, and by about 0.3 e at most, in perchlorates, where our DFT code's match a calculation with all the electrons."}, "notes": ["Sites are numbered by element in the order of the structure's list, and are given only where an element's atoms differ by 0.05 e or more.", "A Bader charge is not an oxidation state: in a salt it's usually smaller, and in an alloy it also counts how the atoms share the space.", "Our own script averages the atoms' charges, and gives any maximum of the density on a bond between two like atoms of a non-metal or metalloid to those atoms.", "Electrons between the atoms, as in an electride, count as an atom's unless the density has a maximum there."], "structure": {"cell": {"a": 3.25, "c": 4.576}, "sites": [["Zr", "1a", 0, 0, 0], ["Nb", "1d", 0.5, 0.5, 0.5], ["C", "1b", 0, 0, 0.5], ["C", "1c", 0.5, 0.5, 0]], "relaxed_in": "r²SCAN", "starting_structure": "a calculated one from the Open Quantum Materials Database"}, "values": {"mean_charges_e": {"Zr": 1.99, "Nb": 1.84, "C": -1.91}, "charges_of_unlike_sites_e": {"C1": -1.89, "C2": -1.94}, "mean_basin_volumes_Å3": {"Zr": 10.8, "Nb": 11.6, "C": 13.0}}, "ground_state": {"method": "r²SCAN", "program": "our DFT code", "energy_above_hull_meV_per_atom": 33, "magnetic_order": "none"}, "notes_on_the_results": {"notes": ["The remaining notes are on the crystal's structure and ground state.", "The crystal lies 33 meV per atom above another structure of this formula, one from the Materials Project in space group R-3m."]}, "run_times": {"this_property": ["Our DFT code, r²SCAN single point with Bader charges (4 atoms, 4,000 k-points): 12 s on 4 vCPUs (AMD EPYC)."]}}